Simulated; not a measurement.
{"formula": "Ba4RhPd", "space_group": "C2/c", "property": "magnetic ground state among collinear orders", "method": {"name": "r²SCAN+rVV10", "program": "dft", "known_error": "On metals with no moment on V to Ni or in an f shell in our tests, it told rightly whether a magnet has a net moment or is an antiferromagnet in 4 of 7, gave moments to 7 of 18 that have no magnetic order, and made weak magnets' moments several times too large. Its competing phases and elements may have used any of our builds. Put on one zero, their energies agreed within 0.13 meV per atom in nine of ten, but about one magnetic run in fifty ended in another state."}, "notes": ["The moments are spins alone, and a site's is that within a sphere whose radius is about 0.4 of its atom's shortest bond.", "A label such as Ba1 counts that element's sites, in the structure's order."], "caution": "Some of these results are doubtful; see the notes after them.", "structure": {"cell": {"a": 9.091, "b": 17.717, "c": 7.722, "beta": 125.84}, "sites": [["Ba", "8f", 0.2371, 0.1844, 0.2465], ["Ba", "8f", 0.2437, 0.0523, 0.7408], ["Rh", "4e", 0, 0.0832, 0.25], ["Pd", "4e", 0, 0.5734, 0.25]], "relaxed_in": "r²SCAN+rVV10", "starting_structure": "a calculated one from the Alexandria database"}, "values": {"magnetic_order": "antiferromagnetic", "kind_of_order_is_decided_in_this_method": true, "net_moment_μB_per_formula_unit": 0.0, "site_moments_μB": {"Ba1": [0.01, -0.01], "Ba2": [0.01, -0.01], "Rh": [0.01, -0.01]}, "list_of_orders": [{"order": "spins opposed in none of the Ba2–Rh pairs at 3.12 Å, all at 3.30 Å and all of the Rh–Rh pairs at 4.88 Å", "energy_meV_per_magnetic_atom": -27}, {"order": "the ground state's order (spins opposed in half of the Ba2–Rh pairs at 3.12 Å, none at 3.30 Å, half of the Rh–Rh pairs at 4.88 Å and half of the Ba1–Rh pairs at 6.78 Å)", "energy_meV_per_magnetic_atom": -23}, {"order": "spins opposed in all of the Rh–Rh pairs at 4.88 Å and all of the Ba1–Rh pairs at 6.78 Å", "energy_meV_per_magnetic_atom": -20}, {"order": "parallel spins", "energy_meV_per_magnetic_atom": 0}]}, "ground_state": {"method": "r²SCAN+rVV10", "program": "dft", "energy_above_hull_meV_per_atom": 32}, "notes_on_the_results": {"notes": ["By their coarse meshes of k-points, the list's energies can be several meV off.", "Spins are opposed in half of the Rh–Rh pairs at 4.86 Å. Each spin is spread over several atoms or lies between them. The spin density's absolute value adds up to 0.92 μB per formula unit, and the moments within atomic spheres, without their signs, to 0.06. The state that counts as parallel spins has a net moment of 0.68 μB per formula unit. DFT often gives a metal weak moments that the real one lacks, so this one's may not be real.", "This is the lowest state found from 16 collinear starts. The list's distances and energies, per Rh, are from rougher runs with fewer k-points, on the structure relaxed from parallel spins. With the two compared states relaxed and with the full k-points, this state lies 21 meV per Rh below parallel spins. Most of the moment lies outside the spheres of the atoms that count as magnetic, so these energies aren't couplings between those atoms' spins. The list leaves out the starts that lost their opposed spins, or that were compared only on other k-points, and some higher states. With the full k-points, the start that is lowest in the list ends 2.7 meV per Rh above this order, before either is relaxed.", "In its magnetic order, a distortion strains the crystal by up to 0.8% and shifts atoms by up to 0.03 Å, which is averaged out in the structure that is given.", "Another opposed order of its spins, which wasn't relaxed, may lie as low, and would have somewhat different moments and bands."]}}